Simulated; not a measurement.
{"formula": "Ba2Cr4GeSe10", "space_group": "P-1", "property": "band gap", "method": {"name": "HSE06, without phonons or spin–orbit coupling", "program": "dft", "known_error": "In our tests on 44 magnetic insulators of 3d metals, HSE06 missed the measured gap, mostly an edge of absorption, by 0.7 eV on average, and was usually too wide."}, "notes": ["Whether the gap is direct is judged in the zone of the magnetic cell, which is twice as large as the crystal's primitive cell and folds its bands.", "HSE06 can open a false gap in a magnetic chalcogenide, pnictide or intermetallic compound of V, Cr, Fe, Co or Ni that is really a metal, or make a real gap far too wide: in one of our tests three times the measured one.", "The remaining notes are on the crystal's structure and ground state.", "r²SCAN+rVV10 can choose the wrong magnetic order, or give one to a crystal that really has none."], "values": {"band_gap_eV": 1.34, "gap_type": "direct", "least_direct_gap_eV": 1.34}, "measured": ["Measured: band gap 0.64 eV (triclinic)."], "structure": {"cell": {"a": 7.137, "b": 9.612, "c": 12.782, "alpha": 108.43, "beta": 97.99, "gamma": 89.85}, "sites": [["Ba", "2i", 0.211, 0.4206, 0.3247], ["Ba", "2i", 0.2698, 0.1455, 0.579], ["Cr", "2i", 0.0917, 0.0147, 0.8796], ["Cr", "2i", 0.113, 0.3399, 0.9859], ["Cr", "2i", 0.3743, 0.6641, 0.0101], ["Cr", "2i", 0.4032, 0.9836, 0.1176], ["Ge", "2i", 0.2731, 0.7518, 0.5907], ["Se", "2i", 0.0235, 0.8898, 0.6679], ["Se", "2i", 0.0986, 0.5189, 0.8821], ["Se", "2i", 0.1474, 0.1476, 0.0866], ["Se", "2i", 0.1652, 0.812, 0.153], ["Se", "2i", 0.2276, 0.7778, 0.4115], ["Se", "2i", 0.2772, 0.5132, 0.6019], ["Se", "2i", 0.3365, 0.1905, 0.852], ["Se", "2i", 0.352, 0.8528, 0.908], ["Se", "2i", 0.3997, 0.4804, 0.1102], ["Se", "2i", 0.4417, 0.1083, 0.3317]], "relaxed_in": "r²SCAN+rVV10", "starting_structure": "a calculated one from the Open Quantum Materials Database"}, "ground_state": {"method": "r²SCAN+rVV10", "program": "dft", "energy_above_hull_meV_per_atom": 0, "band_gap_eV": 0.85, "magnetic_order": "antiferromagnetic"}, "notes_on_the_results": {"notes": ["The remaining notes are on the crystal's structure and ground state.", "Against the structure on which the magnetic orders were first compared, the lowest one's relaxation shifts atoms by up to 0.06 Å."]}, "run_times": {"this_property": ["HSE06 single point with band energies, 2 runs (68 atoms, 4 k-points, bands at 1 k-point, spin-polarised): 2.2 to 2.6 min each on 32 vCPUs (AMD EPYC).", "PBEsol+U single point, 6 runs (68 atoms, 2 k-points, spin-polarised): 13 to 23 s each on 16 vCPUs (AMD EPYC), summing to 95 s.", "PBEsol+U search for the lowest filling of the orbitals (68 atoms, 2 k-points, spin-polarised, light settings): 34 s on 16 vCPUs (AMD EPYC).", "Together these used 3.2 vCPU-hours."]}}